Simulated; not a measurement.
{"material": "amorphous Hf₀.₈Ga₀.₂O₁.₉ on GaN", "family": "amorphous insulators on GaN and silicon carbide", "design": {"channel": "GaN", "host": "Hf", "guest": "Ga", "share": 0.2, "nitrogen": 0}, "what": "one periodic stack of amorphous Hf₀.₈Ga₀.₂O₁.₉ and GaN(0001), with two interfaces", "formula": "Ga128Hf32H18N120O85", "method": "Quenched from the melt with the learned potential PET-MAD, and partly relaxed in r²SCAN with the channel's inner planes held. The barriers use this stack's line-up, HSE06 edges for the channel, and dielectric-dependent PBE0 edges for the vibrating glass. The channel is two mirrored halves, whose backs are capped with hydrogen and face each other across a gap.", "check_against_measurements": {"summary": "Barriers for holes were compared with 18 photoemission values from three groups, mostly of simple oxides on GaN. A change of insulator within one group's values was 0.63 eV off, against 1.03 eV for predicting no change, but among the metal oxides alone it was hardly better than predicting no change. Barriers for electrons failed the same check (1.6 eV off, no better than no change), and oxynitrides, the interface's own dipole and the other properties are unchecked.", "properties": {"barrier for holes": {"bar": "missed, with an error in a change of 0.63 eV, where 0.5 was allowed and predicting no change gives 1.03", "least_change_taken_as_resolved": "0.65 eV"}}, "failed": {"barrier for electrons": "an error in a change of 1.63 eV, against a bar of 0.50 and 1.60 for predicting no change"}}, "known_limit": "Against 12 measured cases on GaN and SiC, ten of this method's conduction edges were within about 0.8 eV, as often high as low. MgO's was about 3 eV too low, and that of an oxide of Al and Ti 1.5 eV too high. So a change in the barrier for electrons between insulators was no better than predicting none.", "caveats": ["By our own rule, a cell is partly crystallised if its cations' strongest Bragg peak is over half a perfect crystal's. Glassy ones have 0.15 to 0.4 of it, and some lie between.", "The hybrid's gaps of these glasses can miss those of real films by about 2 eV either way. Silica's is 9.9 eV against a measured 8.9 (Afanas'ev and Stesmans, 2000), and MgO's barriers on GaN are 2.3 eV for holes and 0.1 for electrons, against a measured 1.2 and 2.8 (Supardan and colleagues, 2019)."], "against_photoemission": "This very pair wasn't compared. In the check's HfO₂ on GaN, the barrier for holes is 0.31 eV above the median of 2 series of measurements (whose values span 1.3 eV). This design may miss by another amount.", "quench_ps": 13.8, "partly_crystallised": false, "strongest_bragg_peak_of_the_cations": 0.268, "barriers_ev": {"electrons": 1.451, "holes": 1.113}, "r2scan_gap_at_one_k_point_ev": 2.348, "largest_force_left_ev_angstrom": 0.132, "structure_from_learned_potential": {"lattice_angstrom": [[9.567, 5.524, 0.0], [-9.567, 5.524, 0.0], [0.0, 0.0, 46.188]], "sites_fractional": [["Ga", 0.9996, 0.5024, 0.6062], ["Ga", 0.1677, 0.8274, 0.6053], ["Ga", 0.9975, 0.9974, 0.6115], ["Ga", 0.1633, 0.3293, 0.6085], ["Ga", 0.3274, 0.659, 0.6083], ["Ga", 0.3358, 0.1651, 0.6062], ["Ga", 0.4966, 0.4937, 0.6063], ["Ga", 0.6641, 0.8308, 0.6043], ["Ga", 0.4997, 0.9971, 0.6059], ["Ga", 0.6701, 0.333, 0.6089], ["Ga", 0.831, 0.6619, 0.6057], ["Ga", 0.8308, 0.1622, 0.6084], ["N", 0.1674, 0.6628, 0.5916], ["N", 0.3332, 0.9983, 0.5925], ["N", 0.1646, 0.1623, 0.5952], ["N", 0.3298, 0.4938, 0.5937], ["N", 0.4929, 0.8271, 0.5932], ["N", 0.5033, 0.3311, 0.5933], ["N", 0.6629, 0.6608, 0.5922], ["N", 0.8361, 0.9997, 0.5938], ["N", 0.6679, 0.1662, 0.594], ["N", 0.8304, 0.4958, 0.5923], ["N", 0.9999, 0.8335, 0.5951], ["N", 0.9973, 0.3309, 0.5948], ["Ga", 0.1672, 0.6661, 0.5505], ["Ga", 0.3335, 1.0, 0.5507], ["Ga", 0.1659, 0.1657, 0.5521], ["Ga", 0.3327, 0.4994, 0.5515], ["Ga", 0.498, 0.832, 0.5511], ["Ga", 0.5012, 0.3333, 0.5512], ["Ga", 0.666, 0.6653, 0.5506], ["Ga", 0.8349, 0.0008, 0.5515], ["Ga", 0.6674, 0.1674, 0.5515], ["Ga", 0.8326, 0.499, 0.5508], ["Ga", 0.0001, 0.8343, 0.5519], ["Ga", 0.9997, 0.333, 0.5519], ["N", 0.0, 0.5, 0.5374], ["N", 0.1667, 0.8333, 0.5374], ["N", 0.0, 0.0, 0.5374], ["N", 0.1667, 0.3333, 0.5374], ["N", 0.3333, 0.6667, 0.5374], ["N", 0.3333, 0.1667, 0.5374], ["N", 0.5, 0.5, 0.5374], ["N", 0.6667, 0.8333, 0.5374], ["N", 0.5, 0.0, 0.5374], ["N", 0.6667, 0.3333, 0.5374], ["N", 0.8333, 0.6667, 0.5374], ["N", 0.8333, 0.1667, 0.5374], ["Ga", 0.0, 0.5, 0.495], ["Ga", 0.1667, 0.8333, 0.495], ["Ga", 0.0, 0.0, 0.495], ["Ga", 0.1667, 0.3333, 0.495], ["Ga", 0.3333, 0.6667, 0.495], ["Ga", 0.3333, 0.1667, 0.495], ["Ga", 0.5, 0.5, 0.495], ["Ga", 0.6667, 0.8333, 0.495], ["Ga", 0.5, 0.0, 0.495], ["Ga", 0.6667, 0.3333, 0.495], ["Ga", 0.8333, 0.6667, 0.495], ["Ga", 0.8333, 0.1667, 0.495], ["N", 0.1667, 0.6667, 0.4811], ["N", 0.3333, 1.0, 0.4811], ["N", 0.1667, 0.1667, 0.4811], ["N", 0.3333, 0.5, 0.4811], ["N", 0.5, 0.8333, 0.4811], ["N", 0.5, 0.3333, 0.4811], ["N", 0.6667, 0.6667, 0.4811], ["N", 0.8333, 1.0, 0.4811], ["N", 0.6667, 0.1667, 0.4811], ["N", 0.8333, 0.5, 0.4811], ["N", 0.0, 0.8333, 0.4811], ["N", 1.0, 0.3333, 0.4811], ["Ga", 0.1667, 0.6667, 0.4388], ["Ga", 0.3333, 1.0, 0.4388], ["Ga", 0.1667, 0.1667, 0.4388], ["Ga", 0.3333, 0.5, 0.4388], ["Ga", 0.5, 0.8333, 0.4388], ["Ga", 0.5, 0.3333, 0.4388], ["Ga", 0.6667, 0.6667, 0.4388], ["Ga", 0.8333, 1.0, 0.4388], ["Ga", 0.6667, 0.1667, 0.4388], ["Ga", 0.8333, 0.5, 0.4388], ["Ga", 0.0, 0.8333, 0.4388], ["Ga", 1.0, 0.3333, 0.4388], ["N", 0.0, 0.5, 0.4249], ["N", 0.1667, 0.8333, 0.4249], ["N", 0.0, 0.0, 0.4249], ["N", 0.1667, 0.3333, 0.4249], ["N", 0.3333, 0.6667, 0.4249], ["N", 0.3333, 0.1667, 0.4249], ["N", 0.5, 0.5, 0.4249], ["N", 0.6667, 0.8333, 0.4249], ["N", 0.5, 0.0, 0.4249], ["N", 0.6667, 0.3333, 0.4249], ["N", 0.8333, 0.6667, 0.4249], ["N", 0.8333, 0.1667, 0.4249], ["Ga", 0.0, 0.5, 0.3825], ["Ga", 0.1667, 0.8333, 0.3825], ["Ga", 0.0, 0.0, 0.3825], ["Ga", 0.1667, 0.3333, 0.3825], ["Ga", 0.3333, 0.6667, 0.3825], ["Ga", 0.3333, 0.1667, 0.3825], ["Ga", 0.5, 0.5, 0.3825], ["Ga", 0.6667, 0.8333, 0.3825], ["Ga", 0.5, 0.0, 0.3825], ["Ga", 0.6667, 0.3333, 0.3825], ["Ga", 0.8333, 0.6667, 0.3825], ["Ga", 0.8333, 0.1667, 0.3825], ["N", 0.1667, 0.6667, 0.3687], ["N", 0.3333, 1.0, 0.3687], ["N", 0.1667, 0.1667, 0.3687], ["N", 0.3333, 0.5, 0.3687], ["N", 0.5, 0.8333, 0.3687], ["N", 0.5, 0.3333, 0.3687], ["N", 0.6667, 0.6667, 0.3687], ["N", 0.8333, 1.0, 0.3687], ["N", 0.6667, 0.1667, 0.3687], ["N", 0.8333, 0.5, 0.3687], ["N", 0.0, 0.8333, 0.3687], ["N", 1.0, 0.3333, 0.3687], ["H", 0.3333, 1.0, 0.3466], ["H", 0.1667, 0.1667, 0.3466], ["H", 0.3333, 0.5, 0.3466], ["H", 0.5, 0.8333, 0.3466], ["H", 0.6667, 0.6667, 0.3466], ["H", 0.6667, 0.1667, 0.3466], ["H", 0.8333, 0.5, 0.3466], ["H", 0.0, 0.8333, 0.3466], ["H", 1.0, 0.3333, 0.3466], ["Ga", 0.9981, 0.5027, 0.9978], ["Ga", 0.1637, 0.8318, 0.9978], ["Ga", 0.999, 0.0027, 0.9998], ["Ga", 0.1695, 0.336, 0.003], ["Ga", 0.3318, 0.6648, 0.0029], ["Ga", 0.3343, 0.1691, 0.9987], ["Ga", 0.5026, 0.4996, 0.0011], ["Ga", 0.6654, 0.8324, 0.0014], ["Ga", 0.4962, 0.9958, 0.0016], ["Ga", 0.668, 0.3368, 0.0019], ["Ga", 0.834, 0.6672, 0.9989], ["Ga", 0.8302, 0.1676, 0.0004], ["N", 0.1636, 0.6666, 0.0134], ["N", 0.3293, 0.9998, 0.0123], ["N", 0.1689, 0.1668, 0.0143], ["N", 0.3374, 0.5021, 0.0156], ["N", 0.4981, 0.8313, 0.0155], ["N", 0.498, 0.3312, 0.0143], ["N", 0.6685, 0.6669, 0.0138], ["N", 0.8329, 0.0024, 0.014], ["N", 0.6625, 0.1655, 0.0143], ["N", 0.8352, 0.5026, 0.0145], ["N", 0.0013, 0.8364, 0.0129], ["N", 0.9986, 0.3354, 0.0129], ["Ga", 0.1653, 0.6666, 0.0559], ["Ga", 0.3321, 0.9999, 0.0556], ["Ga", 0.1673, 0.166, 0.0563], ["Ga", 0.3345, 0.5005, 0.0572], ["Ga", 0.5001, 0.8331, 0.0571], ["Ga", 0.4993, 0.3325, 0.0564], ["Ga", 0.6676, 0.6667, 0.0561], ["Ga", 0.8338, 0.0006, 0.0562], ["Ga", 0.6662, 0.1665, 0.0565], ["Ga", 0.8343, 0.5011, 0.0562], ["Ga", 0.0004, 0.8337, 0.0554], ["Ga", 0.9993, 0.3341, 0.0559], ["N", 0.0, 0.5, 0.0701], ["N", 0.1667, 0.8333, 0.0701], ["N", 0.0, 0.0, 0.0701], ["N", 0.1667, 0.3333, 0.0701], ["N", 0.3333, 0.6667, 0.0701], ["N", 0.3333, 0.1667, 0.0701], ["N", 0.5, 0.5, 0.0701], ["N", 0.6667, 0.8333, 0.0701], ["N", 0.5, 0.0, 0.0701], ["N", 0.6667, 0.3333, 0.0701], ["N", 0.8333, 0.6667, 0.0701], ["N", 0.8333, 0.1667, 0.0701], ["Ga", 0.0, 0.5, 0.1125], ["Ga", 0.1667, 0.8333, 0.1125], ["Ga", 0.0, 0.0, 0.1125], ["Ga", 0.1667, 0.3333, 0.1125], ["Ga", 0.3333, 0.6667, 0.1125], ["Ga", 0.3333, 0.1667, 0.1125], ["Ga", 0.5, 0.5, 0.1125], ["Ga", 0.6667, 0.8333, 0.1125], ["Ga", 0.5, 0.0, 0.1125], ["Ga", 0.6667, 0.3333, 0.1125], ["Ga", 0.8333, 0.6667, 0.1125], ["Ga", 0.8333, 0.1667, 0.1125], ["N", 0.1667, 0.6667, 0.1263], ["N", 0.3333, 1.0, 0.1263], ["N", 0.1667, 0.1667, 0.1263], ["N", 0.3333, 0.5, 0.1263], ["N", 0.5, 0.8333, 0.1263], ["N", 0.5, 0.3333, 0.1263], ["N", 0.6667, 0.6667, 0.1263], ["N", 0.8333, 1.0, 0.1263], ["N", 0.6667, 0.1667, 0.1263], ["N", 0.8333, 0.5, 0.1263], ["N", 0.0, 0.8333, 0.1263], ["N", 1.0, 0.3333, 0.1263], ["Ga", 0.1667, 0.6667, 0.1687], ["Ga", 0.3333, 1.0, 0.1687], ["Ga", 0.1667, 0.1667, 0.1687], ["Ga", 0.3333, 0.5, 0.1687], ["Ga", 0.5, 0.8333, 0.1687], ["Ga", 0.5, 0.3333, 0.1687], ["Ga", 0.6667, 0.6667, 0.1687], ["Ga", 0.8333, 1.0, 0.1687], ["Ga", 0.6667, 0.1667, 0.1687], ["Ga", 0.8333, 0.5, 0.1687], ["Ga", 0.0, 0.8333, 0.1687], ["Ga", 1.0, 0.3333, 0.1687], ["N", 0.0, 0.5, 0.1825], ["N", 0.1667, 0.8333, 0.1825], ["N", 0.0, 0.0, 0.1825], ["N", 0.1667, 0.3333, 0.1825], ["N", 0.3333, 0.6667, 0.1825], ["N", 0.3333, 0.1667, 0.1825], ["N", 0.5, 0.5, 0.1825], ["N", 0.6667, 0.8333, 0.1825], ["N", 0.5, 0.0, 0.1825], ["N", 0.6667, 0.3333, 0.1825], ["N", 0.8333, 0.6667, 0.1825], ["N", 0.8333, 0.1667, 0.1825], ["Ga", 0.0, 0.5, 0.2249], ["Ga", 0.1667, 0.8333, 0.2249], ["Ga", 0.0, 0.0, 0.2249], ["Ga", 0.1667, 0.3333, 0.2249], ["Ga", 0.3333, 0.6667, 0.2249], ["Ga", 0.3333, 0.1667, 0.2249], ["Ga", 0.5, 0.5, 0.2249], ["Ga", 0.6667, 0.8333, 0.2249], ["Ga", 0.5, 0.0, 0.2249], ["Ga", 0.6667, 0.3333, 0.2249], ["Ga", 0.8333, 0.6667, 0.2249], ["Ga", 0.8333, 0.1667, 0.2249], ["N", 0.1667, 0.6667, 0.2388], ["N", 0.3333, 1.0, 0.2388], ["N", 0.1667, 0.1667, 0.2388], ["N", 0.3333, 0.5, 0.2388], ["N", 0.5, 0.8333, 0.2388], ["N", 0.5, 0.3333, 0.2388], ["N", 0.6667, 0.6667, 0.2388], ["N", 0.8333, 1.0, 0.2388], ["N", 0.6667, 0.1667, 0.2388], ["N", 0.8333, 0.5, 0.2388], ["N", 0.0, 0.8333, 0.2388], ["N", 1.0, 0.3333, 0.2388], ["H", 0.3333, 1.0, 0.2609], ["H", 0.1667, 0.1667, 0.2609], ["H", 0.3333, 0.5, 0.2609], ["H", 0.5, 0.8333, 0.2609], ["H", 0.6667, 0.6667, 0.2609], ["H", 0.6667, 0.1667, 0.2609], ["H", 0.8333, 0.5, 0.2609], ["H", 0.0, 0.8333, 0.2609], ["H", 1.0, 0.3333, 0.2609], ["O", 0.8732, 0.4252, 0.8143], ["Hf", 0.9025, 0.9528, 0.8856], ["Hf", 0.8518, 0.5297, 0.6745], ["O", 0.227, 0.8932, 0.8451], ["Ga", 0.2877, 0.5143, 0.8341], ["O", 0.9883, 0.6645, 0.8519], ["O", 0.6641, 0.5245, 0.7698], ["O", 0.9627, 0.8372, 0.7377], ["O", 0.358, 0.3293, 0.6973], ["O", 0.9996, 0.5539, 0.6434], ["O", 0.9259, 0.1377, 0.8579], ["O", 0.8378, 0.5196, 0.7247], ["O", 0.659, 0.8469, 0.9623], ["Hf", 0.3952, 0.0803, 0.8257], ["Ga", 0.7094, 0.7508, 0.8356], ["O", 0.6146, 0.1805, 0.8139], ["Hf", 0.9898, 0.1851, 0.6771], ["O", 0.2857, 0.3733, 0.859], ["Hf", 0.6721, 0.3823, 0.7974], ["Hf", 0.2114, 0.2409, 0.7305], ["O", 0.7121, 0.2782, 0.7615], ["Hf", 0.9836, 0.6973, 0.9299], ["O", 0.2175, 0.0711, 0.8085], ["O", 0.3431, 0.1893, 0.9556], ["O", 0.132, 0.3369, 0.7043], ["O", 0.1052, 0.1465, 0.7686], ["O", 0.4859, 0.4102, 0.9077], ["Hf", 0.7418, 0.0971, 0.8386], ["O", 0.3376, 0.3899, 0.7603], ["O", 0.0181, 0.7228, 0.6862], ["Ga", 0.041, 0.8338, 0.8327], ["Ga", 0.5618, 0.1469, 0.8827], ["Hf", 0.2997, 0.4713, 0.6777], ["O", 0.8605, 0.6835, 0.9601], ["O", 0.5084, 0.0124, 0.646], ["O", 0.7933, 0.1703, 0.9602], ["O", 0.8223, 0.1478, 0.6493], ["O", 0.6125, 0.7009, 0.7384], ["O", 0.2265, 0.998, 0.6913], ["Hf", 0.4887, 0.422, 0.8652], ["Hf", 0.1074, 0.952, 0.7683], ["Hf", 0.6524, 0.6742, 0.666], ["O", 0.515, 0.9686, 0.7405], ["O", 0.169, 0.8108, 0.9567], ["O", 0.9992, 0.8028, 0.7955], ["Hf", 0.4652, 0.7611, 0.7182], ["Hf", 0.619, 0.0779, 0.7762], ["Ga", 0.2987, 0.7728, 0.7814], ["O", 0.6101, 0.2299, 0.9179], ["O", 0.4936, 0.9376, 0.909], ["O", 0.4789, 0.9573, 0.9619], ["O", 0.0341, 0.0806, 0.708], ["O", 0.6581, 0.5032, 0.6921], ["O", 0.1461, 0.3148, 0.6491], ["O", 0.5318, 0.9992, 0.8571], ["O", 0.5853, 0.6392, 0.8647], ["Hf", 0.7729, 0.6586, 0.733], ["Hf", 0.1662, 0.6648, 0.6748], ["O", 0.6873, 0.3489, 0.6503], ["O", 0.1882, 0.6403, 0.8096], ["Hf", 0.1666, 0.1865, 0.939], ["O", 0.8319, 0.1984, 0.7047], ["O", 0.1404, 0.369, 0.8122], ["O", 0.2664, 0.6033, 0.7043], ["O", 0.3187, 0.6452, 0.9624], ["Hf", 0.8951, 0.3765, 0.7301], ["O", 0.2826, 0.6079, 0.6473], ["Hf", 0.6563, 0.0829, 0.6786], ["Hf", 0.3304, 0.7979, 0.9358], ["Hf", 0.5318, 0.8174, 0.8786], ["Hf", 0.827, 0.3499, 0.9337], ["O", 0.9956, 0.0091, 0.653], ["O", 0.3984, 0.6995, 0.7628], ["O", 0.4497, 0.2041, 0.8629], ["O", 0.9574, 0.8307, 0.906], ["O", 0.9911, 0.4731, 0.6923], ["O", 0.8039, 0.6456, 0.645], ["Hf", 0.0122, 0.9043, 0.6894], ["Hf", 0.5072, 0.3188, 0.6742], ["O", 0.2118, 0.8291, 0.6437], ["O", 0.6552, 0.8178, 0.6427], ["O", 0.2207, 0.374, 0.913], ["O", 0.1828, 0.7317, 0.9034], ["O", 0.9343, 0.2855, 0.9104], ["O", 0.4566, 0.2775, 0.8038], ["Hf", 0.1819, 0.6992, 0.8607], ["O", 0.9765, 0.5036, 0.9576], ["O", 0.622, 0.9118, 0.6948], ["O", 0.0308, 0.4333, 0.7601], ["O", 0.4876, 0.627, 0.6909], ["O", 0.0771, 0.1213, 0.8989], ["O", 0.5014, 0.4846, 0.9609], ["O", 0.4251, 0.949, 0.7972], ["O", 0.2903, 0.1127, 0.7435], ["Hf", 0.3569, 0.9948, 0.724], ["O", 0.4164, 0.4917, 0.8128], ["O", 0.8021, 0.7763, 0.6953], ["O", 0.8983, 0.8558, 0.8477], ["O", 0.8659, 0.5109, 0.9043], ["O", 0.0687, 0.4773, 0.8623], ["O", 0.2262, 0.8551, 0.7558], ["Ga", 0.0438, 0.4589, 0.7985], ["O", 0.6594, 0.7373, 0.7993], ["Hf", 0.852, 0.4606, 0.8592], ["Hf", 0.2626, 0.2782, 0.7974], ["Ga", 0.5245, 0.3296, 0.94], ["O", 0.7628, 0.0649, 0.7969], ["O", 0.6782, 0.4585, 0.8418], ["Hf", 0.6598, 0.9909, 0.9401], ["O", 0.4825, 0.4742, 0.6472], ["O", 0.2045, 0.351, 0.9641], ["O", 0.0169, 0.0444, 0.961], ["O", 0.422, 0.684, 0.9124], ["O", 0.3705, 0.1653, 0.6456], ["O", 0.676, 0.3611, 0.9625], ["O", 0.3425, 0.8487, 0.6945], ["Ga", 0.3397, 0.9916, 0.6611], ["Hf", 0.5134, 0.5989, 0.775], ["O", 0.5206, 0.1555, 0.6956], ["Hf", 0.0714, 0.3045, 0.8813], ["Hf", 0.3666, 0.5166, 0.9379], ["O", 0.7263, 0.9279, 0.9045], ["O", 0.6905, 0.9002, 0.8494], ["O", 0.7479, 0.2513, 0.866], ["O", 0.3591, 0.686, 0.8537]]}, "structure_after_r2scan": {"lattice_angstrom": [[9.567, 5.524, 0.0], [-9.567, 5.524, 0.0], [0.0, 0.0, 46.188]], "sites_fractional": [["Ga", 0.001, 0.5041, 0.6061], ["Ga", 0.1695, 0.8287, 0.6056], ["Ga", 0.9991, 0.9986, 0.6115], ["Ga", 0.1647, 0.3308, 0.6088], ["Ga", 0.3287, 0.6601, 0.6083], ["Ga", 0.3374, 0.1668, 0.6064], ["Ga", 0.4982, 0.4954, 0.6066], ["Ga", 0.6657, 0.8325, 0.6045], ["Ga", 0.5014, 0.9985, 0.6061], ["Ga", 0.6714, 0.3342, 0.6089], ["Ga", 0.8322, 0.6632, 0.6057], ["Ga", 0.8324, 0.1634, 0.6087], ["N", 0.1692, 0.6643, 0.5917], ["N", 0.335, 0.0001, 0.5926], ["N", 0.166, 0.1638, 0.5953], ["N", 0.3312, 0.4949, 0.5939], ["N", 0.4944, 0.8286, 0.5933], ["N", 0.5046, 0.3327, 0.5935], ["N", 0.6641, 0.6625, 0.5923], ["N", 0.8377, 0.0011, 0.5939], ["N", 0.6695, 0.1674, 0.5941], ["N", 0.8316, 0.4972, 0.5924], ["N", 0.0017, 0.8346, 0.5951], ["N", 0.9988, 0.3323, 0.595], ["Ga", 0.1675, 0.6663, 0.5505], ["Ga", 0.3338, 0.0003, 0.5509], ["Ga", 0.166, 0.1659, 0.5523], ["Ga", 0.3328, 0.4994, 0.5516], ["Ga", 0.4981, 0.8322, 0.5512], ["Ga", 0.5014, 0.3336, 0.5513], ["Ga", 0.666, 0.6655, 0.5507], ["Ga", 0.8352, 0.001, 0.5516], ["Ga", 0.6677, 0.1676, 0.5516], ["Ga", 0.8326, 0.4991, 0.5509], ["Ga", 0.0003, 0.8345, 0.552], ["Ga", 0.9998, 0.3331, 0.552], ["N", 0.0, 0.5, 0.5374], ["N", 0.1667, 0.8333, 0.5374], ["N", 0.0, 0.0, 0.5374], ["N", 0.1667, 0.3333, 0.5374], ["N", 0.3333, 0.6667, 0.5374], ["N", 0.3333, 0.1667, 0.5374], ["N", 0.5, 0.5, 0.5374], ["N", 0.6667, 0.8333, 0.5374], ["N", 0.5, 0.0, 0.5374], ["N", 0.6667, 0.3333, 0.5374], ["N", 0.8333, 0.6667, 0.5374], ["N", 0.8333, 0.1667, 0.5374], ["Ga", 0.0, 0.5, 0.495], ["Ga", 0.1667, 0.8333, 0.495], ["Ga", 0.0, 0.0, 0.495], ["Ga", 0.1667, 0.3333, 0.495], ["Ga", 0.3333, 0.6667, 0.495], ["Ga", 0.3333, 0.1667, 0.495], ["Ga", 0.5, 0.5, 0.495], ["Ga", 0.6667, 0.8333, 0.495], ["Ga", 0.5, 0.0, 0.495], ["Ga", 0.6667, 0.3333, 0.495], ["Ga", 0.8333, 0.6667, 0.495], ["Ga", 0.8333, 0.1667, 0.495], ["N", 0.1667, 0.6667, 0.4811], ["N", 0.3333, 1.0, 0.4811], ["N", 0.1667, 0.1667, 0.4811], ["N", 0.3333, 0.5, 0.4811], ["N", 0.5, 0.8333, 0.4811], ["N", 0.5, 0.3333, 0.4811], ["N", 0.6667, 0.6667, 0.4811], ["N", 0.8333, 1.0, 0.4811], ["N", 0.6667, 0.1667, 0.4811], ["N", 0.8333, 0.5, 0.4811], ["N", 0.0, 0.8333, 0.4811], ["N", 1.0, 0.3333, 0.4811], ["Ga", 0.1667, 0.6667, 0.4388], ["Ga", 0.3333, 1.0, 0.4388], ["Ga", 0.1667, 0.1667, 0.4388], ["Ga", 0.3333, 0.5, 0.4388], ["Ga", 0.5, 0.8333, 0.4388], ["Ga", 0.5, 0.3333, 0.4388], ["Ga", 0.6667, 0.6667, 0.4388], ["Ga", 0.8333, 1.0, 0.4388], ["Ga", 0.6667, 0.1667, 0.4388], ["Ga", 0.8333, 0.5, 0.4388], ["Ga", 0.0, 0.8333, 0.4388], ["Ga", 1.0, 0.3333, 0.4388], ["N", 0.0, 0.5, 0.4249], ["N", 0.1667, 0.8333, 0.4249], ["N", 0.0, 0.0, 0.4249], ["N", 0.1667, 0.3333, 0.4249], ["N", 0.3333, 0.6667, 0.4249], ["N", 0.3333, 0.1667, 0.4249], ["N", 0.5, 0.5, 0.4249], ["N", 0.6667, 0.8333, 0.4249], ["N", 0.5, 0.0, 0.4249], ["N", 0.6667, 0.3333, 0.4249], ["N", 0.8333, 0.6667, 0.4249], ["N", 0.8333, 0.1667, 0.4249], ["Ga", 0.0, 0.5, 0.3825], ["Ga", 0.1667, 0.8333, 0.3825], ["Ga", 0.0, 0.0, 0.3825], ["Ga", 0.1667, 0.3333, 0.3825], ["Ga", 0.3333, 0.6667, 0.3825], ["Ga", 0.3333, 0.1667, 0.3825], ["Ga", 0.5, 0.5, 0.3825], ["Ga", 0.6667, 0.8333, 0.3825], ["Ga", 0.5, 0.0, 0.3825], ["Ga", 0.6667, 0.3333, 0.3825], ["Ga", 0.8333, 0.6667, 0.3825], ["Ga", 0.8333, 0.1667, 0.3825], ["N", 0.1667, 0.6667, 0.3687], ["N", 0.3333, 1.0, 0.3687], ["N", 0.1667, 0.1667, 0.3687], ["N", 0.3333, 0.5, 0.3687], ["N", 0.5, 0.8333, 0.3687], ["N", 0.5, 0.3333, 0.3687], ["N", 0.6667, 0.6667, 0.3687], ["N", 0.8333, 1.0, 0.3687], ["N", 0.6667, 0.1667, 0.3687], ["N", 0.8333, 0.5, 0.3687], ["N", 0.0, 0.8333, 0.3687], ["N", 1.0, 0.3333, 0.3687], ["H", 0.3333, 1.0, 0.3466], ["H", 0.1667, 0.1667, 0.3466], ["H", 0.3333, 0.5, 0.3466], ["H", 0.5, 0.8333, 0.3466], ["H", 0.6667, 0.6667, 0.3466], ["H", 0.6667, 0.1667, 0.3466], ["H", 0.8333, 0.5, 0.3466], ["H", 0.0, 0.8333, 0.3466], ["H", 1.0, 0.3333, 0.3466], ["Ga", 0.9986, 0.5036, 0.9984], ["Ga", 0.1635, 0.8328, 0.9979], ["Ga", 0.9996, 0.0023, 0.0002], ["Ga", 0.167, 0.3356, 0.0024], ["Ga", 0.3306, 0.6671, 0.0036], ["Ga", 0.335, 0.1707, 0.9988], ["Ga", 0.5036, 0.5028, 0.0014], ["Ga", 0.6656, 0.8357, 0.0006], ["Ga", 0.4961, 0.9969, 0.0008], ["Ga", 0.6696, 0.3359, 0.9998], ["Ga", 0.8342, 0.6678, 0.9989], ["Ga", 0.8325, 0.1674, 0.0004], ["N", 0.1629, 0.6681, 0.0141], ["N", 0.3298, 0.0015, 0.0124], ["N", 0.1701, 0.1692, 0.0143], ["N", 0.3364, 0.5021, 0.015], ["N", 0.4974, 0.833, 0.0155], ["N", 0.5012, 0.334, 0.0135], ["N", 0.6689, 0.6696, 0.0136], ["N", 0.8343, 0.0028, 0.0143], ["N", 0.6635, 0.1659, 0.0136], ["N", 0.8333, 0.5013, 0.0141], ["N", 0.0011, 0.8359, 0.0132], ["N", 0.999, 0.3364, 0.0134], ["Ga", 0.1649, 0.6668, 0.0562], ["Ga", 0.3322, 0.9999, 0.0555], ["Ga", 0.1674, 0.1665, 0.0563], ["Ga", 0.3341, 0.5002, 0.057], ["Ga", 0.5002, 0.8337, 0.0569], ["Ga", 0.5001, 0.3328, 0.056], ["Ga", 0.6678, 0.6675, 0.056], ["Ga", 0.8338, 0.0006, 0.0562], ["Ga", 0.6662, 0.1667, 0.056], ["Ga", 0.8336, 0.5004, 0.0559], ["Ga", 0.0004, 0.8336, 0.0555], ["Ga", 0.9994, 0.3342, 0.056], ["N", 0.0, 0.5, 0.0701], ["N", 0.1667, 0.8333, 0.0701], ["N", 0.0, 0.0, 0.0701], ["N", 0.1667, 0.3333, 0.0701], ["N", 0.3333, 0.6667, 0.0701], ["N", 0.3333, 0.1667, 0.0701], ["N", 0.5, 0.5, 0.0701], ["N", 0.6667, 0.8333, 0.0701], ["N", 0.5, 0.0, 0.0701], ["N", 0.6667, 0.3333, 0.0701], ["N", 0.8333, 0.6667, 0.0701], ["N", 0.8333, 0.1667, 0.0701], ["Ga", 0.0, 0.5, 0.1125], ["Ga", 0.1667, 0.8333, 0.1125], ["Ga", 0.0, 0.0, 0.1125], ["Ga", 0.1667, 0.3333, 0.1125], ["Ga", 0.3333, 0.6667, 0.1125], ["Ga", 0.3333, 0.1667, 0.1125], ["Ga", 0.5, 0.5, 0.1125], ["Ga", 0.6667, 0.8333, 0.1125], ["Ga", 0.5, 0.0, 0.1125], ["Ga", 0.6667, 0.3333, 0.1125], ["Ga", 0.8333, 0.6667, 0.1125], ["Ga", 0.8333, 0.1667, 0.1125], ["N", 0.1667, 0.6667, 0.1263], ["N", 0.3333, 1.0, 0.1263], ["N", 0.1667, 0.1667, 0.1263], ["N", 0.3333, 0.5, 0.1263], ["N", 0.5, 0.8333, 0.1263], ["N", 0.5, 0.3333, 0.1263], ["N", 0.6667, 0.6667, 0.1263], ["N", 0.8333, 1.0, 0.1263], ["N", 0.6667, 0.1667, 0.1263], ["N", 0.8333, 0.5, 0.1263], ["N", 0.0, 0.8333, 0.1263], ["N", 1.0, 0.3333, 0.1263], ["Ga", 0.1667, 0.6667, 0.1687], ["Ga", 0.3333, 1.0, 0.1687], ["Ga", 0.1667, 0.1667, 0.1687], ["Ga", 0.3333, 0.5, 0.1687], ["Ga", 0.5, 0.8333, 0.1687], ["Ga", 0.5, 0.3333, 0.1687], ["Ga", 0.6667, 0.6667, 0.1687], ["Ga", 0.8333, 1.0, 0.1687], ["Ga", 0.6667, 0.1667, 0.1687], ["Ga", 0.8333, 0.5, 0.1687], ["Ga", 0.0, 0.8333, 0.1687], ["Ga", 1.0, 0.3333, 0.1687], ["N", 0.0, 0.5, 0.1825], ["N", 0.1667, 0.8333, 0.1825], ["N", 0.0, 0.0, 0.1825], ["N", 0.1667, 0.3333, 0.1825], ["N", 0.3333, 0.6667, 0.1825], ["N", 0.3333, 0.1667, 0.1825], ["N", 0.5, 0.5, 0.1825], ["N", 0.6667, 0.8333, 0.1825], ["N", 0.5, 0.0, 0.1825], ["N", 0.6667, 0.3333, 0.1825], ["N", 0.8333, 0.6667, 0.1825], ["N", 0.8333, 0.1667, 0.1825], ["Ga", 0.0, 0.5, 0.2249], ["Ga", 0.1667, 0.8333, 0.2249], ["Ga", 0.0, 0.0, 0.2249], ["Ga", 0.1667, 0.3333, 0.2249], ["Ga", 0.3333, 0.6667, 0.2249], ["Ga", 0.3333, 0.1667, 0.2249], ["Ga", 0.5, 0.5, 0.2249], ["Ga", 0.6667, 0.8333, 0.2249], ["Ga", 0.5, 0.0, 0.2249], ["Ga", 0.6667, 0.3333, 0.2249], ["Ga", 0.8333, 0.6667, 0.2249], ["Ga", 0.8333, 0.1667, 0.2249], ["N", 0.1667, 0.6667, 0.2388], ["N", 0.3333, 1.0, 0.2388], ["N", 0.1667, 0.1667, 0.2388], ["N", 0.3333, 0.5, 0.2388], ["N", 0.5, 0.8333, 0.2388], ["N", 0.5, 0.3333, 0.2388], ["N", 0.6667, 0.6667, 0.2388], ["N", 0.8333, 1.0, 0.2388], ["N", 0.6667, 0.1667, 0.2388], ["N", 0.8333, 0.5, 0.2388], ["N", 0.0, 0.8333, 0.2388], ["N", 1.0, 0.3333, 0.2388], ["H", 0.3333, 1.0, 0.2609], ["H", 0.1667, 0.1667, 0.2609], ["H", 0.3333, 0.5, 0.2609], ["H", 0.5, 0.8333, 0.2609], ["H", 0.6667, 0.6667, 0.2609], ["H", 0.6667, 0.1667, 0.2609], ["H", 0.8333, 0.5, 0.2609], ["H", 0.0, 0.8333, 0.2609], ["H", 1.0, 0.3333, 0.2609], ["O", 0.8841, 0.4344, 0.8129], ["Hf", 0.904, 0.9465, 0.8853], ["Hf", 0.8562, 0.5335, 0.6739], ["O", 0.2432, 0.898, 0.8462], ["Ga", 0.2816, 0.5216, 0.833], ["O", 0.0094, 0.6621, 0.851], ["O", 0.668, 0.5211, 0.769], ["O", 0.9708, 0.8398, 0.7378], ["O", 0.3634, 0.3337, 0.698], ["O", 0.0034, 0.5606, 0.6429], ["O", 0.9459, 0.135, 0.8575], ["O", 0.8436, 0.5211, 0.7239], ["O", 0.6549, 0.8599, 0.9626], ["Hf", 0.4046, 0.084, 0.8256], ["Ga", 0.7217, 0.7382, 0.8365], ["O", 0.6193, 0.1846, 0.8125], ["Hf", 0.9953, 0.1887, 0.6777], ["O", 0.2925, 0.3554, 0.8545], ["Hf", 0.6829, 0.3854, 0.7969], ["Hf", 0.2176, 0.2466, 0.7317], ["O", 0.7238, 0.2824, 0.7616], ["Hf", 0.9816, 0.6915, 0.9304], ["O", 0.231, 0.0767, 0.8084], ["O", 0.3481, 0.1993, 0.9562], ["O", 0.1369, 0.3404, 0.7052], ["O", 0.1147, 0.1511, 0.7699], ["O", 0.525, 0.3944, 0.9043], ["Hf", 0.7633, 0.0889, 0.8381], ["O", 0.3497, 0.3902, 0.7617], ["O", 0.0221, 0.7263, 0.6859], ["Ga", 0.0576, 0.8329, 0.8329], ["Ga", 0.5894, 0.1428, 0.881], ["Hf", 0.3035, 0.4744, 0.6782], ["O", 0.8537, 0.6734, 0.9602], ["O", 0.5138, 0.0171, 0.6461], ["O", 0.8113, 0.1739, 0.9605], ["O", 0.8272, 0.1509, 0.6495], ["O", 0.6199, 0.7037, 0.7384], ["O", 0.2326, 0.0016, 0.6914], ["Hf", 0.501, 0.4127, 0.8632], ["Hf", 0.1153, 0.9557, 0.7683], ["Hf", 0.6569, 0.6799, 0.6663], ["O", 0.5237, 0.9757, 0.7406], ["O", 0.1666, 0.8126, 0.9572], ["O", 0.0174, 0.8043, 0.7956], ["Hf", 0.4713, 0.7637, 0.7183], ["Hf", 0.6284, 0.081, 0.7762], ["Ga", 0.3094, 0.7768, 0.7811], ["O", 0.6668, 0.1847, 0.9164], ["O", 0.4836, 0.9228, 0.9072], ["O", 0.4757, 0.965, 0.961], ["O", 0.0415, 0.0852, 0.7085], ["O", 0.6633, 0.5079, 0.6922], ["O", 0.1503, 0.3177, 0.6494], ["O", 0.5626, 0.9948, 0.8567], ["O", 0.591, 0.6301, 0.8654], ["Hf", 0.7789, 0.6606, 0.7324], ["Hf", 0.171, 0.6693, 0.6749], ["O", 0.6905, 0.3531, 0.65], ["O", 0.2027, 0.6404, 0.8092], ["Hf", 0.1679, 0.1826, 0.9388], ["O", 0.8377, 0.201, 0.7046], ["O", 0.1359, 0.3656, 0.8118], ["O", 0.2716, 0.6078, 0.7044], ["O", 0.3112, 0.6475, 0.9634], ["Hf", 0.9037, 0.3809, 0.7292], ["O", 0.286, 0.6105, 0.6474], ["Hf", 0.661, 0.0852, 0.6788], ["Hf", 0.3296, 0.7999, 0.936], ["Hf", 0.5446, 0.8111, 0.8794], ["Hf", 0.8543, 0.3465, 0.9323], ["O", 0.9996, 0.0111, 0.6531], ["O", 0.4107, 0.7062, 0.7627], ["O", 0.471, 0.1945, 0.8639], ["O", 0.951, 0.821, 0.9069], ["O", 0.9975, 0.4765, 0.6913], ["O", 0.8052, 0.6491, 0.6449], ["Hf", 0.0186, 0.9091, 0.6898], ["Hf", 0.5111, 0.3234, 0.6745], ["O", 0.2179, 0.8336, 0.6437], ["O", 0.6573, 0.8218, 0.6429], ["O", 0.2571, 0.3678, 0.911], ["O", 0.177, 0.7275, 0.9051], ["O", 0.9822, 0.305, 0.9109], ["O", 0.4679, 0.2963, 0.8097], ["Hf", 0.2003, 0.7061, 0.8631], ["O", 0.9826, 0.5048, 0.9585], ["O", 0.6283, 0.9148, 0.695], ["O", 0.0422, 0.4416, 0.7586], ["O", 0.492, 0.6292, 0.6913], ["O", 0.0831, 0.1114, 0.8992], ["O", 0.5006, 0.4935, 0.9602], ["O", 0.4339, 0.9512, 0.7976], ["O", 0.2935, 0.1138, 0.7431], ["Hf", 0.3643, 0.9991, 0.7238], ["O", 0.4137, 0.5071, 0.8119], ["O", 0.8085, 0.7806, 0.6953], ["O", 0.9121, 0.8453, 0.8487], ["O", 0.876, 0.5036, 0.9035], ["O", 0.1049, 0.4831, 0.8621], ["O", 0.2361, 0.8592, 0.7559], ["Ga", 0.0521, 0.4642, 0.7969], ["O", 0.6749, 0.7309, 0.8001], ["Hf", 0.8643, 0.4627, 0.8582], ["Hf", 0.2688, 0.2854, 0.7997], ["Ga", 0.5279, 0.3511, 0.942], ["O", 0.7684, 0.0582, 0.7964], ["O", 0.6962, 0.4666, 0.842], ["Hf", 0.6595, 0.0051, 0.9384], ["O", 0.4863, 0.4779, 0.6475], ["O", 0.1899, 0.3478, 0.9628], ["O", 0.0256, 0.0379, 0.9615], ["O", 0.4157, 0.6759, 0.9126], ["O", 0.3749, 0.1698, 0.6457], ["O", 0.6722, 0.3472, 0.9596], ["O", 0.3492, 0.8533, 0.6946], ["Ga", 0.3453, 0.9966, 0.6612], ["Hf", 0.5232, 0.5998, 0.7751], ["O", 0.5268, 0.1604, 0.6956], ["Hf", 0.1004, 0.3013, 0.8792], ["Hf", 0.3548, 0.5174, 0.9395], ["O", 0.7319, 0.931, 0.9057], ["O", 0.7174, 0.8943, 0.8519], ["O", 0.7737, 0.2543, 0.8623], ["O", 0.3742, 0.6937, 0.8538]]}, "definitions": "The barrier for holes is the channel's valence edge less the insulator's, and that for electrons is the insulator's conduction edge less the channel's. By our own rule, the glass's valence edge passes over one filled level for every 20 anions, which in oxides usually puts it 0.2 to 0.7 eV under the highest, and with nitrogen can put it further. Its conduction edge passes over up to as many empty levels that are spread over fewer than ten atoms.", "run_times": ["r²SCAN and HSE06 on the channel's crystal (4 atoms): 11 s on 16 vCPUs (Intel Xeon).", "melt, quench and vibrations of the glass with PET-MAD, 6 runs (116 atoms): 2,748 to 3,529 s each on 4 vCPUs (AMD EPYC).", "r²SCAN relaxation of the glass in the DFT code, 6 runs (116 atoms): 183 to 1,103 s each on 16 vCPUs (AMD EPYC).", "levels of the glass in the DFT code, once with HSE06 and twice with dielectric-dependent PBE0, 6 runs (116 atoms): 951 to 1,694 s each on 16 vCPUs (AMD EPYC).", "melt and quench of the insulator on the channel with PET-MAD, 10 runs (293 atoms): 785 to 4,242 s each on 16 vCPUs (AMD EPYC, Intel Xeon).", "r²SCAN relaxation of the stack in the DFT code, 10 runs (383 atoms): 478 to 972 s each on 16 vCPUs (AMD EPYC)."]}